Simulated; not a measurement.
{"formula": "NiSe", "space_group": "P6_3/mmc", "property": "electric field gradients and quadrupole couplings", "method": {"name": "r²SCAN", "program": "our DFT code", "known_error": "In our tests on 74 crystals, none a known magnet or with a U, 83 quadrupole couplings lay typically 10% from the measured ones, but small ones can be far off, and in four salts with nearly degenerate d orbitals Fe's Mössbauer splittings were mostly 1.6 to 3 times too large."}, "notes": ["The gradients are for atoms at rest. Vzz is the tensor's principal value of largest size. A coupling is the size of eQVzz/h, for the isotope's tabulated quadrupole moment Q (Stone, IAEA, INDC(NDS)-0833, 2021).", "The gradient at Ni is less sure than the known error says. In our repeats of gradients over 0.3 × 10²¹ V/m² that passed our other checks, our DFT code's and VASP's sizes differed by over a quarter at 17 of 48 sites of Ni and 12 of 44 of Ir, against 4% of all others.", "The gradients are those of the magnetic state, whose order, uneven filling of the orbitals or slight distortion can give a site a gradient or an asymmetry that the structure's symmetry forbids. Where it makes a site's atoms differ, the largest is given. An NQR line leaves out the hyperfine field of that order, which would split it.", "The remaining notes are on the crystal's structure and ground state.", "r²SCAN's large moments can open a gap in a chalcogenide or pnictide of Fe, Co or Ni that is really a metal, as FeSe is, though a real gap may also be over twice as wide.", "r²SCAN can choose the wrong magnetic order, or give one to a crystal that really has none."], "values": {"sites": {"Ni": {"Vzz_1e21_V_per_m2": -0.007, "asymmetry": 0.0, "Vzz_axis": "along c (towards a neighbouring Ni)", "isotope": "61Ni", "quadrupole_coupling_size_MHz": 0.029, "highest_NQR_line_MHz": 0.015}, "Se": {"Vzz_1e21_V_per_m2": -6.56, "asymmetry": 0.0}}}, "structure": {"cell": {"a": 3.681, "c": 5.503}, "sites": [["Ni", "2a", 0, 0, 0], ["Se", "2c", "1/3", "2/3", 0.25]], "relaxed_in": "r²SCAN", "starting_structure": "a measured one from the Crystallography Open Database"}, "ground_state": {"method": "r²SCAN", "program": "our DFT code", "energy_above_hull_meV_per_atom": 0, "magnetic_order": "antiferromagnetic"}, "notes_on_the_results": {"notes": ["By Löwdin's projections, Ni's d orbitals hold 8.66 electrons, and dxy + dx²−y² − (dxz + dyz)/2 − dz² is 0.00, with z along the axis of Vzz. These counts move charge from anions to cations, so they compare only between sites with like neighbours, and to about 0.03 electron. A positive imbalance makes Vzz more positive, but uneven p orbitals, which aren't counted, often outweigh it."]}, "run_times": {"this_property": ["Our DFT code, r²SCAN single point with electric field gradients (4 atoms, 700 k-points, spin-polarised): 10 s on 4 vCPUs (AMD EPYC).", "Our DFT code, r²SCAN single point (4 atoms, 700 k-points, spin-polarised): 11 s on 4 vCPUs (AMD EPYC).", "Together these used 84 vCPU-seconds."]}}